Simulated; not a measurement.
{"series": "The residual resistivity of VSi2 (C40) with V on sites of Si", "what_changes": "their number", "about": "These values are gathered from the members' own records, and the series may have further members that aren't given here. A pair of members is compared in the methods that have both. The methods disagree on it if two put it in opposite orders, each by more than any stated margin, and it's otherwise too close to tell if one is within that margin. Signs are counted likewise. A percentage is null where the mean size is within the margin. Agreement between methods doesn't show that they're right.", "quantities": [{"quantity": "the residual resistivity, in µΩ·cm", "methods_and_checks": ["The Kubo–Greenwood formula on plane-wave DFT in VASP, with our own extrapolation from an added scattering rate η to none, in three random supercells of about 200 sites, with their atoms at rest after relaxations by a learned potential and then PBEsol. The cells' scatter leaves a value unsure by several per cent or more, in all the methods alike, so close members' order is unsure. We didn't calculate whether a crystal would hold so much disorder. We compared about 680 of our results with about 3 defects for each 100 sites, in PBEsol, with the dilute limit by another method and program, which they needn't match exactly. In hosts with ample carriers, about 530 defects with no spin gave a median of 0.99 times that limit, with four fifths between 0.78 and 1.22 times, and all between 0.3 and 2.5. Another 70 weak scatterers, whose limit is under 5 µΩ·cm, gave 0.8 to 2.3 times, and 34 that were run with spin 0.2 to 1.9. In semimetals and other hosts with few carriers, 46 gave 0.1 to 3.3 times. That leaves out the cases that we call unresolved and ten whose guests lay in another place, and no larger amount was compared. The functionals share these errors, so their spread is no bound on them. This method narrowly passed its lab check on crystals. r²SCAN (or PBEsol, for three with moments) was off by a factor of 1.32 on average, where our limit for passing is 1.35, against the measured residual resistivities of 21 crystals with 2 to 26% of vacancies or solutes. It gave 0.6 to 1.3 times the measured value, but 3.5 times for one nitride whose perfect crystal is unstable. It put in the right order all ten pairs that differ only in amount, and whose measured values differ by over 20%. None had interstitials or exchanged atoms, and none was of NiAl, TiN, Ru, Mo, Rh or Ir."], "members": [{"member": "3.2 for each 100 of all its sites, which is 5% of its Si sites", "note": "The perfect crystal should give zero, but gives 17 µΩ·cm in r²SCAN, 19 µΩ·cm in PBEsol and 19 µΩ·cm in LDA, as the fit can take low transitions between a crystal's own bands for scattering. This value may be too high by about as much. The perfect crystal has few or slow carriers, which so few k-points sample poorly, so with few or weak defects the value may be off severalfold.", "r²SCAN": 119.0, "PBEsol": 123.0, "LDA": 124.0}, {"member": "5.8 for each 100 of all its sites, which is 9% of its Si sites", "note": "The perfect crystal should give zero, but gives 17 µΩ·cm in r²SCAN, 19 µΩ·cm in PBEsol and 19 µΩ·cm in LDA, as the fit can take low transitions between a crystal's own bands for scattering. This value may be too high by about as much. The perfect crystal has few or slow carriers, which so few k-points sample poorly, so with few or weak defects the value may be off severalfold.", "r²SCAN": 169.0, "PBEsol": 168.0, "LDA": 169.0}, {"member": "12.2 for each 100 of all its sites, which is 18% of its Si sites", "note": "The perfect crystal should give zero, but gives 19 µΩ·cm in PBEsol and 19 µΩ·cm in LDA, as the fit can take low transitions between a crystal's own bands for scattering. But these cells' spectrum in PBEsol is flat on average up to 0.3 eV, and each method's value is within 10% of what its lowest 0.05 eV gives with no fit, so the fit probably doesn't err so here. The perfect crystal has few or slow carriers, which so few k-points sample poorly, so with few or weak defects the value may be off severalfold.", "r²SCAN": 209.0, "PBEsol": 201.0, "LDA": 200.0}], "agreement": {"margin": 2.0, "all methods": {"on_each_member's_sign": {"agree": 3, "disagree": 0}, "on_each_pair's_order": {"agree": 3, "disagree": 0}}, "PBEsol against r²SCAN": {"on_each_member's_sign": {"agree": 3, "disagree": 0}, "on_each_pair's_order": {"agree": 3, "disagree": 0}, "mean_difference": -1.67, "mean_absolute_difference_as_percent_of_the_mean_size": 2.6, "mean_absolute_difference_in_changes_between_members_as_percent_of_their_mean_size": 13.3}, "LDA against r²SCAN": {"on_each_member's_sign": {"agree": 3, "disagree": 0}, "on_each_pair's_order": {"agree": 3, "disagree": 0}, "mean_difference": -1.33, "mean_absolute_difference_as_percent_of_the_mean_size": 2.8, "mean_absolute_difference_in_changes_between_members_as_percent_of_their_mean_size": 15.6}}}]}